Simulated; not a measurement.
{"formula": "Ba2Ga6O11", "space_group": "Pnnm", "property": "point defect", "of": {"defect": "Ga vacancy", "site": ["Ga", "8h", 0.1137, 0.2868, 0.2058]}, "method": {"name": "r²SCAN supercell at one k-point, searched from several starting structures in PBEsol, corrected for its size, and set against HSE06's band edges", "program": "VASP 6.6.1, with our DFT code for the band edges and the permittivity, and pydefect 0.10.1 for the correction"}, "notes": ["Only the nearest neighbours are listed, so longer bonds may be left out.", "The remaining notes are on the crystal's structure and ground state.", "The gap in r²SCAN is typically 20 to 30% too narrow, by our tests."], "caution": "Some of these results are doubtful; see the notes after them.", "values": {"stable_charges": null, "transition_levels": null, "formation_energy_with_fermi_level_at_valence_band_top_eV": null, "formation_energy_with_fermi_level_in_mid_gap_eV": null}, "structure": {"cell": {"a": 5.096, "b": 22.998, "c": 8.805}, "sites": [["Ba", "4g", 0.0335, 0.155, 0], ["Ba", "4g", 0.3936, 0.6402, 0], ["Ga", "2a", 0, 0, 0], ["Ga", "2c", 0, 0.5, 0], ["Ga", "4e", 0, 0, 0.3328], ["Ga", "8h", 0.0103, 0.4272, 0.3207], ["Ga", "8h", 0.1137, 0.2868, 0.2058], ["O", "4g", 0.0605, 0.2989, 0], ["O", "4g", 0.3275, 0.0546, 0], ["O", "4g", 0.3279, 0.456, 0], ["O", "8h", 0.0063, 0.6529, 0.3208], ["O", "8h", 0.0278, 0.7835, 0.2632], ["O", "8h", 0.1442, 0.951, 0.1633], ["O", "8h", 0.1777, 0.548, 0.1576]], "relaxed_in": "r²SCAN", "starting_structure": "a calculated one from the Materials Project"}, "ground_state": {"method": "r²SCAN", "program": "our DFT code", "energy_above_hull_meV_per_atom": 0, "magnetic_order": "none"}, "notes_on_the_results": {"notes": ["Charges from +3 to −3 were calculated, in a supercell of 152 atoms whose images lie 10.2 Å apart. There, at one mean-value k-point, away from Γ, VASP relaxed 49 defect structures with PBEsol, and then, with r²SCAN, the best at each charge that the defect held. A relaxation stops, often at its first step in the second functional, once it is predicted to gain under 4 meV more in the first or 8 meV in the second, and that gain is counted. One that runs out of steps may have up to 50 meV left. The size correction (after Kumagai and Oba) uses a static permittivity of 11.5 to 13.1 by axis. Of three sites it is on the one that is lowest at a charge of −3, by 0.17 and 2.26 eV in PBEsol. Its other charges were started only there, and on another site its levels may differ. Of the five sites that Ga has, only three were calculated.", "The band edges are HSE06's, by our DFT code, 4.5 eV apart. Aligned by the mean electrostatic potential, HSE06's valence-band top lies 0.76 eV below r²SCAN's, and its conduction-band bottom 0.34 eV above r²SCAN's, whose gap is 3.44 eV with the supercell's settings. Unless it is said below, a deep level stays put while those edges move, so its depth changes by that edge's shift.", "The defect's levels aren't settled, since at a charge of +1 a run didn't finish or didn't settle.", "The study goes on without counting those runs of the defect, so none of the numbers below is settled. That leaves no calculated state at a charge of +1, though one there may be stable. It may lie far lower, so any formation energy below may be far too high, and any charge beyond those that were calculated is a guess. As the Fermi level rises through the gap, the defect's charge goes from +3 to +2, then 0, then −3. (+3/+2) lies 0.41 eV above the valence-band top and 4.13 eV below the conduction-band bottom. (+2/0) isn't settled: at a charge of +1, a state that holds its electron may be missing. Whatever that state's energy, the charges +2 and 0 cross 1.08 eV above the valence-band top and 3.45 eV below the conduction-band bottom. The charge of 0 may not be stable at all, since the state at a charge of +1 may lie lower. (0/−3) lies 2.15 eV above the valence-band top and 2.39 eV below the conduction-band bottom. It takes more than one electron at once (negative U), and there the charge −1 lies 0.18 eV higher and −2 lies 0.01 eV higher.", "At a charge of −3, its 4 nearest O (at first 1.82 to 1.85 Å away) move by 0.1 to 0.8 Å outwards. At a charge of 0, with one unpaired electron and 91% of the atoms' spin on two O, one O atom nearby moves 2.5 Å, into the empty site, and then has 1 O at 1.34 Å. At a charge of +2, with one unpaired electron and 76% of the atoms' spin on two O, one O atom nearby moves 2.0 Å, into the empty site, and then has 2 O at 1.42 to 1.45 Å. At a charge of +3, one O atom nearby moves 2.8 Å, into the empty site, and then has 2 O at 1.42 to 1.54 Å, while one other O atom moves 2.3 Å, and 4 atoms have between them formed 3 O–O bonds of 1.41 to 1.54 Å.", "Formation energy, not settled: 4.45 eV with the Fermi level in mid-gap (2.24 eV at the valence-band top and −2.36 eV at the conduction-band bottom), under the conditions of growth that favour the defect most, with a chemical potential, counted from the element at 0 K, of −3.67 eV for Ga, in equilibrium with O₂ gas at 1000 K and 1 bar and solid BaGa₂O₄ (structure by analogy). Under the conditions that favour it least, it costs 3.67 eV more. Where the energy is below zero, the defect would form until it had moved the Fermi level.", "At a charge of −1 the defect can capture a hole from the valence-band top, which frees 2.33 eV. Its luminescence isn't settled, since its levels aren't, so these numbers are only for information. The atoms then rearrange, by 15.2 amu^½ Å in mass-weighted distance, and give 1.52 eV to phonons, so the emission peaks at 0.80 eV. Of that relaxation, 0.12 eV is the correction for the cell's size, mostly for the ions' polarisation beyond it. The motion and its forces are only those within the cell. An atom moves by 1.5 Å or more, so that distance is too long if a like site lies nearer. By the forces that set off that motion, the phonons' mean energy is 24 meV, and so the Huang–Rhys factor is 64. That makes the band 0.45 eV wide at half its height in the cold, and 0.68 eV at 300 K. The two states' parabolas cross 0.11 eV up, which is the classical barrier to capture without light. Any error in HSE06's gap passes into these energies. This capture is at the level (0/−1), 2.33 eV above the valence-band top and 2.21 eV below the conduction-band bottom. That isn't among the levels above, since the state at a charge of −1 misses being stable by 0.18 eV where it comes nearest. In that state, one O atom nearby moves 1.8 Å, and then has 1 O at 1.51 Å.", "At a charge of +3, +1 and −1 at least one starting structure didn't settle, or rearranged the whole cell, and is left out. At a charge of −1 or above, the vacancy's holes can bond the anions around it in many ways. So further starting structures brought those anions together, or moved one towards the empty site. The most promising new structures, if any, were also relaxed in r²SCAN, and count where it finds them clearly lower. A still lower one isn't ruled out."], "on_the_method": {"known_error": "This sort of defect wasn't checked systematically, but donors' levels deeper than 0.1 eV were 0.4 eV from measured ones on average, and anion vacancies' 0.6 eV; formation energies were 0.5 eV off for Schottky and Frenkel pairs, nearly all in halides, and a like calculation of neutral oxygen vacancies was 0.8 eV off."}}, "run_times": {"this_property": ["Our DFT code, r²SCAN single point (76 atoms, 15 k-points): 15 s on 16 vCPUs (AMD EPYC).", "Our DFT code, HSE06 single point with band energies (76 atoms, 6 k-points, bands at 1 k-point): 6.0 min on 32 vCPUs (Intel Xeon).", "Our DFT code, r²SCAN single point with band energies (76 atoms, 24 k-points, bands at 4 k-points): 31 s on 16 vCPUs (AMD EPYC).", "Our DFT code, r²SCAN DFPT Γ-point phonons, permittivity and Born charges with their ground state (76 atoms, 15 k-points, further k-points of its own for the field's response): 10 min on 16 vCPUs (AMD EPYC).", "pydefect, finite-size charge corrections, 54 runs: 2 to 5 s each on 4 vCPUs, summing to 2.7 min.", "Its runs, timed or not, include those on the perfect crystal, and any on an element, but not those behind its hull of competing phases."]}}